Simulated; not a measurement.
{"property": "binding energies and charge levels of a defect pair", "host": "crystalline InGaZnO₄, with Ga and Zn ordered in rows", "formula": "InGaZnO4", "space_group": "P2/m", "defect": "Zn on a site of Ga next to a vacancy of O", "symbol": "Zn_Ga–v_O", "method": "The defects' values and the gaps are calculated by DFT, and not measured. The main ones are the hybrid HSE06's, with PBE0's and r²SCAN's beside them where those were obtained. The program is the DFT code, a plane-wave PAW code, at 420 eV, with one mean-value k-point in each supercell. In every functional the cell is held at r²SCAN's lattice, and the host's sites and the distances between them are r²SCAN's. At each charge r²SCAN relaxed many starts in the small cell (sites, bonds made or broken, spins and random moves), and the best of those in the main cell. HSE06 then relaxed the best few at the charges that might be stable, with further starts where a carrier might settle on one atom. PBE0, whose gap is wider, relaxed HSE06's lowest states again. Charged cells have Kumagai and Oba's correction (Phys. Rev. B 89, 195205), by our own code, with the static permittivity. Band edges are the perfect crystal's in the same functional, a hybrid's from a coarse mesh plus r²SCAN's change to a fine one, and they aren't shifted to the measured gap. As a check of the size, r²SCAN's lowest structures were relaxed again in the large cell. There is no spin–orbit coupling, dispersion term or vibrational energy. Each run's spin is collinear and fixed. Open shells with no net spin were tried only on dangling bonds in a covalent crystal, or where some moments had turned over by themselves. Holes on separate anions were mostly tried only with parallel spins, so their net spin is undecided.", "known_error": "Against 60 measured levels of pairs, most of them in Si and none a deep one in an oxide, this method's HSE06 missed by 0.09 eV on average and by at most 0.42, so close levels or spins may be in the wrong order, and 14 of the 60 came out metastable or at or beyond a band's edge. Against 18 measured binding energies HSE06 missed by 0.21 eV on average and by at most 0.74, nearly always binding too strongly. Other functionals' values weren't checked against measurements. Levels in wide-gap oxides and nitrides are probably less sure, since they move with the share of exact exchange. The large cell moved about 95% of r²SCAN's levels and bindings by 0.09 eV or less, though it tends to move a layered host's further. Searching 61 defects again, with three times the random moves, found a lower state in HSE06 for 5 of them, by 0.2 to 0.5 eV, and at 7 of 183 stable charges.", "definitions": "The two parts are nearest neighbours of their kinds of site, and an interstitial lies beside its partner or on an atom beside it. A binding energy is the separate parts' energy less the pair's, so it's positive where they attract. At a fixed charge the parts share it in the cheapest way that their counted states allow, which may leave a hole (h⁺) or an electron (e⁻) to the crystal. At a given Fermi level each has its own stable charge, and electrons come and go at that level. A neutral defect is the lowest of its neutral state and its charged ones with their carriers given to the crystal, at the band's edge or self-trapped. Each charge has the lowest sites, shape and spin that were found for it, so a level may join states on unlike sites. Levels are thermodynamic. Stable charges, structures and unlabelled values are HSE06's. A level at or just beyond an edge is of a localised state, and may lie inside the real gap, above all where HSE06's is too narrow. Another functional's values are for the same charges, from its own valence band, and may lie outside its own gap. They're left out where no such state was obtained in it, or its lowest isn't counted. A state isn't counted if a carrier has over 30% of its weight spread on the far half of the atoms, so shallow, hydrogen-like levels are missing, and such a donor or acceptor shows as charged across the gap. Nor is one in which the host breaks down at an extreme charge, by joining its anions with more holes than the parts bring or by further atoms leaving their sites, though most that have a milder charge's shape do count, as do most pairs with v_O at +2. Such states weren't searched in full. A state's energy is its cell's less the perfect cell's, with its electrons exchanged at the valence band's top and no reservoir for its atoms. Its nearest atoms are in Å from its middle. An atom's moment is the spin in its share of the cell, which can be a neighbour's dangling bond's. A small v is a vacancy.", "notes_with_values_in_HSE06_unless_they_name_another_method": [], "band_gap_eV": {"HSE06": 2.98, "PBE0": 3.68, "r2SCAN": 1.78}, "binding_energies": {"at_fixed_charge": [{"reaction": "Zn_Ga(-1) + v_O(+2) → Zn_Ga–v_O(+1)", "binding_eV": {"HSE06": 1.04, "PBE0": 1.05, "r2SCAN": 1.17, "r2SCAN_in_the_large_cell": 1.22}}, {"reaction": "Zn_Ga(-1) + v_O(0) → Zn_Ga–v_O(-1)", "binding_eV": {"HSE06": 0.23, "PBE0": 0.23, "r2SCAN": 0.25, "r2SCAN_in_the_large_cell": 0.28}}], "by_fermi_level_in_HSE06": [{"fermi_level": "the valence band's top", "reaction": "Zn_Ga(+1) + v_O(+2) + 2 e⁻ → Zn_Ga–v_O(+1)", "binding_eV": {"HSE06": 0.38}}, {"fermi_level": "mid-gap", "reaction": "Zn_Ga(-1) + v_O(+2) → Zn_Ga–v_O(+1)", "binding_eV": {"HSE06": 1.04}}, {"fermi_level": "the conduction band's bottom", "reaction": "Zn_Ga(-1) + v_O(0) → Zn_Ga–v_O(-1)", "binding_eV": {"HSE06": 0.23}}], "between_neutral_defects_in_HSE06": {"binding_eV": {"HSE06": 2.5}, "with_their_carriers_in_the_crystal": ["Zn_Ga–v_O(+1)"]}}, "stable_charges_in_HSE06": [1, -1], "charge_transition_levels": [{"transition": "(+1/-1)", "above_valence_band_eV": {"HSE06": 2.93, "PBE0": 3.32, "r2SCAN": 1.95, "r2SCAN_in_the_large_cell": 1.93}, "below_conduction_band_in_HSE06_eV": 0.05}], "levels_of_metastable_charges_between": [{"transition": "(0/-1)", "above_valence_band_eV": {"HSE06": 2.83, "r2SCAN": 1.86}, "below_conduction_band_in_HSE06_eV": 0.15}], "parts_alone": {"Zn_Ga": {"stable_charges_in_HSE06": [1, 0, -1], "charge_transition_levels": [{"transition": "(+1/0)", "above_valence_band_eV": {"HSE06": 0.05, "PBE0": 0.43, "r2SCAN": -0.11}, "below_conduction_band_in_HSE06_eV": 2.93}, {"transition": "(0/-1)", "above_valence_band_eV": {"HSE06": 0.61, "PBE0": 1.0, "r2SCAN": 0.21, "r2SCAN_in_the_large_cell": 0.2}, "below_conduction_band_in_HSE06_eV": 2.37}]}, "v_O": {"stable_charges_in_HSE06": [2, 0], "charge_transition_levels": [{"transition": "(+2/0)", "above_valence_band_eV": {"HSE06": 2.53, "PBE0": 2.91, "r2SCAN": 1.49, "r2SCAN_in_the_large_cell": 1.46}, "below_conduction_band_in_HSE06_eV": 0.46}], "levels_of_metastable_charges_between": [{"transition": "(+2/+1)", "above_valence_band_eV": {"HSE06": 2.71, "PBE0": 3.1, "r2SCAN": 1.68, "r2SCAN_in_the_large_cell": 1.62}, "below_conduction_band_in_HSE06_eV": 0.27}, {"transition": "(+1/0)", "above_valence_band_eV": {"HSE06": 2.34, "PBE0": 2.72, "r2SCAN": 1.31, "r2SCAN_in_the_large_cell": 1.3}, "below_conduction_band_in_HSE06_eV": 0.64}]}}, "states": [{"method": "HSE06", "charge": 2, "stable_for_fermi_levels_eV": null, "net_spin_μB": 1, "structure": "One Zn lies on a 5-fold site of Ga, with 4 O at 1.91 to 2.06 Å. A 4-fold site of O is empty, 2.13 Å from the Zn. Its largest moments, in μB, are 0.72 on O.", "energy_eV": {"HSE06": 1031.43}, "of_which_Kumagai_Oba_correction_eV": 0.453}, {"method": "HSE06", "charge": 1, "stable_for_fermi_levels_eV": [0.0, 2.93], "net_spin_μB": 0, "structure": "One Zn lies 0.31 Å from a 5-fold site of Ga, with 4 O at 1.94 to 2.09 Å. A 4-fold site of O is empty, 2.18 Å from the Zn.", "energy_eV": {"HSE06": 1031.225}, "of_which_Kumagai_Oba_correction_eV": 0.088, "nearest_atoms": ["Zn -0.93 -0.54 0.17", "O -0.66 -0.38 2.09", "O -2.44 0.65 -0.15", "O -0.67 -2.45 -0.14", "O -0.52 -0.31 -1.87", "Zn 2.85 -0.52 0.21", "Zn 0.98 2.75 0.20", "Ga 0.96 0.56 -2.50", "O 2.48 -0.37 -1.90", "O 0.92 2.34 -1.90", "O 1.01 2.45 2.10", "O 2.63 -0.35 2.12"]}, {"method": "HSE06", "charge": 0, "stable_for_fermi_levels_eV": null, "net_spin_μB": 1, "structure": "One Zn lies on a 5-fold site of Ga, with 4 O at 1.97 to 2.12 Å. A 4-fold site of O is empty, 1.97 Å from the Zn. Its largest moments, in μB, are 0.21 on Zn, 0.21 on Zn and 0.12 on Zn.", "energy_eV": {"HSE06": 1034.255}, "of_which_Kumagai_Oba_correction_eV": 0}, {"method": "HSE06", "charge": -1, "stable_for_fermi_levels_eV": [2.93, 2.98], "net_spin_μB": 0, "structure": "One Zn lies on a 5-fold site of Ga, with 4 O at 2.05 to 2.23 Å. A 4-fold site of O is empty, 1.69 Å from the Zn. Of the host's other atoms, these have drawn together: Zn–Zn from 3.30 to 2.72 Å.", "energy_eV": {"HSE06": 1037.087}, "of_which_Kumagai_Oba_correction_eV": 0.201, "nearest_atoms": ["Zn -0.72 -0.41 0.16", "Zn 0.79 2.02 0.23", "Zn 2.15 -0.33 0.22", "O -0.89 -0.51 2.19", "O -0.83 -2.44 -0.13", "O -2.54 0.49 -0.12", "O -0.77 -0.44 -2.07", "Ga 0.75 0.43 -2.55", "O 0.71 2.25 -2.13", "O 2.30 -0.51 -2.14"], "next_state_found": {"method": "HSE06", "higher_by_eV": {"HSE06": 0.11}, "net_spin_μB": 0, "structure": "One Zn lies on a 5-fold site of Ga, with 4 O at 1.94 to 1.97 Å. A 4-fold site of O is empty, 2.36 Å from the Zn."}}], "search": {"charges_tried": [-3, -2, -1, 0, 1, 2], "r2SCAN_relaxations_in_the_small_cell": 255, "r2SCAN_relaxations_in_the_main_cell": 22, "HSE06_relaxations": 11}, "host_crystal": {"lattice": "relaxed in r²SCAN", "primitive_cell_Å": ["6.6339 0.0247 0.0277", "-1.6478 2.8541 0.0000", "1.6985 0.9806 8.6079"], "atoms_Å": ["Ga 1.6543 2.8578 0.0470", "In 1.6927 2.8800 5.5759", "Ga 0.0327 1.9216 2.4968", "O 1.6350 2.8467 2.2002", "O 0.0520 1.9327 0.3436", "O 6.6606 1.9428 4.4664", "O 5.0066 0.9878 6.7130", "Zn 1.6929 0.9774 8.5639", "In 5.0097 2.8923 5.5897", "Zn 3.3403 1.9285 2.5878", "O 5.0529 2.9173 2.3209", "O 3.2680 1.8868 0.2505", "O 3.3670 1.9440 4.5695", "O 1.6662 0.9620 6.5822"], "static_permittivity_in_r2SCAN_xx_yy_zz": [9.2, 9.1, 17.2], "supercells": {"small": {"atoms": 84, "nearest_image_Å": 9.9}, "main": {"atoms": 168, "nearest_image_Å": 13.2, "matrix": [[-2, -3, 1], [0, 3, -1], [-1, -3, -1]], "k_point": [0.147, 0.187, -0.292]}, "large": {"atoms": 336, "nearest_image_Å": 17.3}}}, "run_times": ["search of many r²SCAN relaxations, four at a time, in the small cell, 10 runs (83 to 84 atoms): 500 to 1,456 s each on 16 vCPUs (AMD EPYC).", "r²SCAN relaxation, in the main cell, 26 runs: 61 to 216 s each on 8 vCPUs (AMD EPYC).", "HSE06 band edges, in the primitive cell (14 atoms): 20 s on 32 vCPUs (AMD EPYC).", "r²SCAN band edges, in the primitive cell, 2 runs (14 atoms): 8 to 75 s each on 32 vCPUs (AMD EPYC).", "HSE06 relaxation, in the main cell, 12 runs: 7 to 24 s each on one H100.", "r²SCAN relaxation, in the large cell: 64 s on 32 vCPUs (AMD EPYC).", "r²SCAN relaxation, in the large cell, 2 runs: 6 to 7 s each on one H100.", "PBE0 relaxation, in the main cell, 3 runs: 6 to 7 s each on one H100.", "PBE0 band edges, in the primitive cell (14 atoms): 19 s on 32 vCPUs (AMD EPYC)."]}